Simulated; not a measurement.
{"formula": "ZnInSb2", "space_group": "I-42d", "property": "relaxed structure and formation energy", "method": {"name": "r²SCAN+rVV10", "program": "dft"}, "notes": ["A learned potential took the relaxation's first steps, and DFT finished it. No distortion of lower symmetry was looked for, except any that an order of spins or orbitals brings, so the crystal may be unstable against one.", "The values with spin–orbit coupling rest on a further run, with no atom moved. All the others leave it out.", "The hull is built from a list of measured and predicted phases of these elements, in the same method. Most of those were relaxed by a learned potential and then loosely by DFT, which in a few left the potential's cell as it was.", "The states at the Fermi level are averaged over about 0.1 eV.", "The formation energy is relative to hcp Zn, fcc In and rhombohedral Sb.", "Our list of phases has no other structure of this formula, so none was compared."], "values": {"formation_energy_eV_per_atom": -0.036, "energy_above_hull_meV_per_atom": 92, "cohesive_energy_eV_per_atom": 2.52, "band_gap_eV": 0.0, "states_at_fermi_level_per_eV_per_atom": 0.55, "unenhanced_sommerfeld_coefficient_mJ_per_K2_per_mol_of_atoms": 1.29, "density_g_per_cm3": 5.73, "volume_Å3_per_atom": 30.68, "magnetic_order": "none", "formation_energy_with_spin_orbit_eV_per_atom": -0.044, "band_gap_with_spin_orbit_eV": 0.0, "states_at_fermi_level_with_spin_orbit_per_eV_per_atom": 0.51, "dimensions_of_bonding": 3, "is_polar": false, "nearest_neighbours_Å": {"Zn–Sb": 2.61, "In–Sb": 2.82}, "neighbours": {"Zn": "4 Sb at 2.61 Å [tetrahedron, angles 105 to 112°]", "In": "4 Sb at 2.82 Å [tetrahedron]", "Sb": "2 Zn at 2.61 Å and 2 In at 2.82 Å"}, "lowest_mixture_of_other_formulas": [{"formula": "InSb", "space_group": "F-43m", "share_of_atoms": 0.5, "formation_energy_eV_per_atom": -0.201, "structure_is_from": "the Materials Project"}, {"formula": "ZnSb", "space_group": "Pbca", "share_of_atoms": 0.5, "formation_energy_eV_per_atom": -0.055, "structure_is_from": "the Materials Project"}], "energy_above_that_mixture_meV_per_atom": 92}, "structure": {"cell": {"a": 6.223, "c": 12.675}, "sites": [["Zn", "4a", 0, 0, 0], ["In", "4b", 0, 0, 0.5], ["Sb", "8d", 0.2214, 0.25, 0.125]], "relaxed_in": "r²SCAN+rVV10", "before_relaxation": {"source": "a calculated one from the Alexandria database", "space_group": "I-42d", "cell": {"a": 6.383, "c": 12.658}, "sites": [["Zn", "4a", 0, 0, 0], ["In", "4b", 0, 0, 0.5], ["Sb", "8d", 0.2226, 0.25, 0.125]]}}, "notes_on_the_results": {"notes": ["No moments survive from a start with parallel spins."], "on_the_method": {"known_error": "On compounds with a large volume per atom in our tests, it missed measured formation enthalpies by 0.06 eV per atom and volumes by 1.7% on average. Its competing phases and elements may have used any of our builds. Put on one zero, their energies agreed within 0.13 meV per atom in nine of ten, but about one magnetic run in fifty ended in another state."}}, "run_times": {"relaxation_and_ground_state": ["The learned potential PET-MAD, first guess at the structure, which DFT may not use (8 atoms): 10 s on 4 vCPUs (AMD EPYC).", "r²SCAN+rVV10 single point, 4 runs (8 atoms): from 11 s (147 k-points, light settings) to 21 s (392 k-points) on 4 vCPUs (AMD EPYC), summing to 63 s.", "r²SCAN+rVV10 relaxation (8 atoms, 147 k-points, 6 steps): 14 s on 16 vCPUs (AMD EPYC).", "r²SCAN+rVV10 single point with band energies (8 atoms, 200 k-points, bands at 99 k-points): 14 s on 16 vCPUs (AMD EPYC).", "r²SCAN+rVV10 single point with density of states (8 atoms, 75 k-points, 600-point k-mesh for the density of states): 23 s on 4 vCPUs (AMD EPYC).", "r²SCAN+rVV10+SOC single point with density of states (8 atoms, 75 k-points, 600-point k-mesh for the density of states): 13 s on 16 vCPUs (AMD EPYC).", "Together these used 17 vCPU-minutes."]}}